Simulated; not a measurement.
{"formula": "CsGd(SO4)2", "space_group": "R32", "property": "Bader charges", "method": {"name": "r²SCAN, with Bader's analysis of the density", "program": "our DFT code", "known_error": "In our tests on over 100 crystals, our DFT code's and VASP's mean charges of an element differed by 0.01 e in the median, and by about 0.3 e at most, in perchlorates, where our DFT code's match a calculation with all the electrons."}, "notes": ["A Bader charge is not an oxidation state: in a salt it's usually smaller, and in an alloy it also counts how the atoms share the space.", "Our own script averages the atoms' charges, and gives any maximum of the density on a bond between two like atoms of a non-metal or metalloid to those atoms.", "The remaining notes are on the crystal's structure and ground state.", "The gap in r²SCAN is typically 20 to 30% too narrow, by our tests.", "r²SCAN can choose the wrong magnetic order, or give one to a crystal that really has none."], "caution": "The crystal's structure or ground state is in some doubt; see the notes after the results.", "values": {"mean_charges_e": {"Cs": 0.93, "Gd": 2.34, "S": 4.1, "O": -1.43}, "mean_basin_volumes_Å3": {"Cs": 37.0, "Gd": 15.4, "S": 3.5, "O": 17.5}}, "structure": {"cell": {"a": 5.151, "c": 26.817}, "sites": [["Cs", "3a", 0, 0, 0], ["Gd", "3b", 0, 0, 0.5], ["S", "6c", 0, 0, 0.2397], ["O", "6c", 0, 0, 0.2938], ["O", "18f", 0.0492, 0.6374, 0.8868]], "relaxed_in": "r²SCAN", "starting_structure": "a calculated one, made by putting other elements into a structure from the Materials Project or the Crystallography Open Database and relaxing it with the learned potential PET-OMat"}, "ground_state": {"method": "r²SCAN", "program": "our DFT code", "energy_above_hull_meV_per_atom": 12, "magnetic_order": "ferromagnetic", "kind_of_order_is_decided_in_this_method": false}, "notes_on_the_results": {"notes": ["The basins leave out 3% of the cell, where the density is under 0.001 electrons per bohr³.", "The remaining notes are on the crystal's structure and ground state.", "The crystal lies 12 meV per atom above another structure of this formula, one built by analogy with a form of CsYS₂O₈, in space group P-3.", "The magnetic order is undecided, since the lowest states are too close to rank with confidence."]}, "run_times": {"this_property": ["Our DFT code, r²SCAN single point with Bader charges (12 atoms, 196 k-points, spin-polarised): 2.9 min on 4 vCPUs (Intel Xeon)."]}}